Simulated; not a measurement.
{"formula": "Sc3Zn4Al2", "space_group": "C2/m", "property": "relaxed structure and formation energy", "method": {"name": "r²SCAN", "program": "dft", "known_error": "On alloys and other crystals with few anions or none in our tests, it missed measured formation enthalpies by 0.05 eV per atom and volumes by 1.5% on average. Its competing phases and elements may have used one too. Put on one zero, their energies agreed within 0.13 meV per atom in nine of ten, but about one magnetic run in fifty ended in another state."}, "notes": ["A learned potential took the relaxation's first steps, and DFT finished it. No distortion of lower symmetry was looked for, except any that an order of spins or orbitals brings, so the crystal may be unstable against one.", "The hull is built from a list of measured and predicted phases of these elements, in the same method. Most of those were relaxed by a learned potential and then loosely by DFT, which in a few left the potential's cell as it was.", "In our tests the cohesive energies of 22 transition metals missed by 0.4 eV per atom on average, and a compound carries its elements' errors in proportion.", "The states at the Fermi level are averaged over about 0.1 eV.", "A label such as Sc1 counts that element's sites, in the structure's order.", "The formation energy is relative to hcp Sc (ferromagnetic in r²SCAN, unlike the real metal; the moments lower that metal by about 40 meV per Sc atom), hcp Zn and fcc Al.", "Our list of phases has no other structure of this formula, so none was compared."], "caution": "Some of these results are doubtful; see the notes after them.", "structure": {"cell": {"a": 9.904, "b": 4.348, "c": 8.2, "beta": 116.53}, "sites": [["Sc", "2a", 0, 0, 0], ["Sc", "4i", 0.3348, 0, 0.3289], ["Zn", "4i", 0.0711, 0, 0.4069], ["Zn", "4i", 0.2909, 0, 0.9604], ["Al", "4i", 0.3877, 0, 0.7221]], "relaxed_in": "r²SCAN", "before_relaxation": {"source": "a calculated one from the Alexandria database", "space_group": "C2/m", "cell": {"a": 9.965, "b": 4.39, "c": 8.251, "beta": 116.95}, "sites": [["Sc", "2a", 0, 0, 0], ["Sc", "4i", 0.3346, 0, 0.329], ["Zn", "4i", 0.0715, 0, 0.4066], ["Zn", "4i", 0.2913, 0, 0.9602], ["Al", "4i", 0.3888, 0, 0.723]]}}, "values": {"formation_energy_eV_per_atom": -0.456, "energy_above_hull_meV_per_atom": 6, "cohesive_energy_eV_per_atom": 3.25, "band_gap_eV": 0.0, "states_at_fermi_level_per_eV_per_atom": 0.54, "unenhanced_sommerfeld_coefficient_mJ_per_K2_per_mol_of_atoms": 1.28, "density_g_per_cm3": 4.73, "volume_Å3_per_atom": 17.55, "magnetic_order": "ferromagnetic", "kind_of_order_is_decided_in_this_method": false, "net_moment_μB_per_formula_unit": 0.76, "dimensions_of_bonding": 3, "is_polar": false, "nearest_neighbours_Å": {"Zn–Zn": 2.5, "Zn–Al": 2.53, "Sc–Zn": 2.85}, "neighbours": {"Sc1": "8 Zn (4 at 2.92, 2 at 3.04 and 2 at 3.09 Å), 4 Al at 2.98 Å and 2 Sc at 3.21 Å", "Sc2": "8 Zn at 2.85 to 3.05 Å, 4 Al (1 at 2.96, 2 at 2.99 and 1 at 3.03 Å) and 2 Sc at 3.21 and 3.22 Å", "Zn1": "1 Zn at 2.50 Å, 3 Al (2 at 2.53 and 1 at 3.04 Å) and 6 Sc at 2.91 to 3.09 Å", "Zn2": "2 Zn at 2.50 Å, 2 Al at 2.53 and 3.08 Å and 6 Sc (1 at 2.85, 2 at 2.92 and 3 at 3.04 Å)", "Al": "5 Zn (3 at 2.53, 1 at 3.04 and 1 at 3.08 Å) and 6 Sc at 2.96 to 3.03 Å"}, "lowest_mixture_of_other_formulas": [{"formula": "ScZnAl", "space_group": "P6_3mc", "share_of_atoms": 0.667, "formation_energy_eV_per_atom": -0.489, "structure_is_from": "our own calculations"}, {"formula": "ScZn2", "space_group": "P6/mmm", "share_of_atoms": 0.333, "formation_energy_eV_per_atom": -0.407, "structure_is_by_analogy": true}], "energy_above_that_mixture_meV_per_atom": 6}, "notes_on_the_results": {"notes": ["The relaxed crystal is itself among the listed phases, one from Alexandria.", "The magnetic order is undecided, since the lowest states are too close to rank with confidence. DFT often gives a metal weak moments that the real one lacks, so this one's may not be real."]}, "run_times": {"relaxation_and_ground_state": ["The learned potential PET-MAD, first guess at the structure, which DFT may not use (9 atoms): 14 s on 4 vCPUs (AMD EPYC).", "r²SCAN single point, 3 runs (9 atoms): from 12 s (240 k-points, light settings) to 16 s (72 k-points, spin-polarised) on 4 vCPUs (AMD EPYC), summing to 42 s.", "r²SCAN single point, 11 runs: from 7 s (9 atoms, 240 k-points, spin-polarised, light settings) to 28 s (9 atoms, 576 k-points, spin-polarised) on 16 vCPUs (AMD EPYC), summing to 2.6 min.", "r²SCAN relaxation, 4 runs (9 atoms): from 13 s (240 k-points, 5 steps) to 40 s (576 k-points, spin-polarised, 5 steps) on 16 vCPUs (AMD EPYC), summing to 1.7 min.", "r²SCAN single point with band energies (9 atoms, 576 k-points, bands at 414 k-points, spin-polarised): 44 s on 16 vCPUs (AMD EPYC).", "Together these used 85 vCPU-minutes."]}}